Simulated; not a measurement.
{"formula": "Ag2CdSiSe2S2", "space_group": "Fmm2", "property": "band gap", "method": {"name": "HSE06, without phonons or spin–orbit coupling, but for the values that name the coupling", "program": "dft", "known_error": "In our tests on 80 compounds of Cu or Ag, HSE06 missed the measured gap by 0.35 eV on average, and was usually too narrow."}, "notes": ["Coordinates of k are in the reciprocal axes of the conventional cell."], "structure": {"cell": {"a": 7.944, "b": 8.165, "c": 11.811}, "sites": [["Ag", "8b", 0.25, 0.25, 0], ["Cd", "4a", 0, 0, 0.2357], ["Si", "4a", 0, 0, 0.7329], ["Se", "8c", 0, 0.2212, 0.8516], ["S", "8d", 0.2168, 0, 0.6246]], "relaxed_in": "r²SCAN", "starting_structure": "a calculated one from the Open Quantum Materials Database"}, "values": {"band_gap_eV": 1.54, "gap_type": "indirect", "valence_top_at": "zone-boundary point k = (1, 0, 0)", "conduction_bottom_at": "Γ", "least_direct_gap_eV": 1.72, "least_direct_gap_at": "Γ", "band_gap_with_spin_orbit_eV": 1.54}, "ground_state": {"method": "r²SCAN", "program": "dft", "energy_above_hull_meV_per_atom": 38, "band_gap_eV": 0.95, "magnetic_order": "none"}, "notes_on_the_results": {"notes": ["Spin–orbit coupling doesn't change the gap in r²SCAN on this structure, and so is taken not to change HSE06's."]}, "run_times": {"this_property": ["HSE06 single point with band energies (8 atoms, 75 k-points, bands at 2 k-points): 32 s on 16 vCPUs (AMD EPYC).", "r²SCAN+SOC single point with band energies (8 atoms, 75 k-points, with a search for the band edges over many further k-points): 31 s on 16 vCPUs (AMD EPYC).", "Together these used 17 vCPU-minutes.", "Of these, the runs added for a study of the band edges with spin–orbit coupling (methods run: r²SCAN+SOC) used 8.3 vCPU-minutes.", "A calculation may also rest on runs that weren't added for it."]}}